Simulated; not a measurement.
{"material": "amorphous As₄₅Ge₁₉Se₃₆", "family": "selector and phase-change alloys", "design": {"base": "As", "second": "Ge", "second_percent": 19, "third": "Se", "third_percent": 36, "fourth": null, "fourth_percent": 0}, "nominal_atomic_percent": {"As": 45.0, "Ge": 19.0, "Se": 36.0}, "method": "One cell of this glass, which learned potentials quenched from the melt and DFT then relaxed. One cell's values scatter about the glass's. The melts were cooled under a load, which was chosen to bring six trial glasses near their measured densities. So fast a quench leaves more disorder than a real glass has, and the composition may really crystallise or unmix. VASP then calculated the cells in r²SCAN+rVV10 at one k-point, without spin. A cell counts as relaxed if no force is over 0.15 eV/Å. A learned potential proposes how the ions follow a strain or a field, and directions in which it slides are pinned. That can leave one cell's modulus a fifth too high. The moduli are Voigt's averages, an upper bound. Neighbours are counted within 0.4 Å of the sum of their covalent radii but not across four-membered rings, and their means are over the atoms. The mean bond length averages each kind of bond's median. The formation energy is from the elements' crystals and molecules, whose runs had their own cutoff and k-meshes, with no correction. The electrons' responses are plain r²SCAN's. The spectrum is of independent electrons on a finer mesh, with the empty bands raised by HSE06's shift. Tauc's line is fitted where α is 100,000 to 400,000 per cm. The index is at 1550 nm, from that spectrum alone. The index leaves out the defects' absorption, below the Tauc gap or under 0.25 eV in r²SCAN. A nearly gapless cell's index can be a fifth from the others'.", "check_against_measurements": {"summary": "Against measurements on chalcogenide films and glasses, this method's mean error, and its root-mean-square error in a change, were: density 3% low and 4% (32 cases, and 1 with no value); Young's modulus 14% low and 20% (32 cases); index 7% high and 11% (18 cases); dielectric constant κ 4% high and 24% (8 cases, and 2 with no value); Tauc gap 22% low and 29% (27 cases). Over amorphous materials of all sorts, they were 1% high and 2% for 50 bond lengths, and 1% high and 13% for 53 coordination numbers. Between like materials the Tauc gap did no better than predicting no change. There were too few cases to judge dielectric constant κ. No formation energy or thermal conductivity was compared.", "properties": {"density": {"bar": "met", "least_change_taken_as_resolved": "10%"}, "Young's modulus": {"bar": "missed, with an error in a change of 20%, against a bar of 13% and 44% for predicting no change", "least_change_taken_as_resolved": "22%"}, "refractive index": {"bar": "missed, with an error in a change of 11%, against a bar of 3.5% and 22% for predicting no change", "least_change_taken_as_resolved": "13%"}, "mean bond length": {"bar": "missed, with an error in a change of 2.7% among films, against a bar of 2% and 22% for predicting no change", "least_change_taken_as_resolved": "4%"}, "mean coordination number": {"bar": "missed, with an error in a change of 13% (15% among films), against a bar of 10% and 69% for predicting no change", "least_change_taken_as_resolved": "17%"}}, "failed": {"Tauc gap, between like materials": "an error in a change of 29%, against a bar of 9% and 24% for predicting no change"}}, "atoms_in_the_cell": {"As": 46, "Ge": 19, "Se": 37}, "density_g_per_cm3": 4.679, "youngs_modulus_gpa": 25.01, "mean_coordination": 2.824, "mean_bond_length_angstrom": 2.447, "formation_energy_ev_per_atom": -0.032, "bulk_modulus_gpa": 20.726, "shear_modulus_gpa": 9.628, "failures": [], "structure_from_the_learned_potential": {"cubic_cell_side_angstrom": 14.001, "positions_angstrom": {"As": [[5.95, 13.954, 2.115], [10.748, 8.768, 12.524], [12.566, 6.083, 5.312], [6.016, 5.608, 12.572], [7.18, 13.829, 8.449], [0.453, 8.841, 6.176], [8.233, 1.637, 7.14], [10.769, 0.008, 9.536], [2.371, 6.993, 8.683], [10.677, 4.231, 1.959], [13.569, 5.476, 13.332], [5.611, 10.062, 2.641], [9.034, 5.287, 5.894], [2.558, 12.241, 2.516], [11.47, 2.944, 7.403], [11.412, 1.583, 13.213], [8.009, 1.245, 1.663], [6.557, 8.071, 1.439], [1.073, 6.684, 1.0], [12.532, 0.796, 7.946], [11.109, 2.205, 5.067], [4.891, 13.516, 7.58], [3.441, 5.874, 0.942], [6.929, 10.201, 6.225], [4.35, 7.261, 6.071], [8.176, 0.868, 12.049], [4.85, 7.534, 13.705], [4.261, 5.354, 4.464], [9.644, 1.994, 10.382], [6.246, 0.841, 10.517], [8.658, 12.402, 11.613], [10.72, 6.925, 6.851], [2.992, 6.715, 11.069], [1.72, 5.502, 4.814], [1.189, 4.618, 2.382], [3.292, 9.944, 11.708], [0.994, 13.247, 0.892], [2.229, 13.869, 4.335], [8.276, 3.444, 8.831], [11.406, 3.349, 11.484], [7.742, 10.27, 3.891], [0.92, 10.597, 11.33], [7.836, 3.077, 3.317], [10.872, 4.532, 4.4], [12.167, 13.797, 11.607], [5.929, 13.858, 4.564]], "Ge": [[4.148, 9.04, 4.388], [6.639, 2.161, 5.284], [8.123, 12.68, 4.293], [7.876, 9.5, 13.903], [9.295, 10.297, 6.809], [4.566, 1.919, 1.788], [11.345, 6.526, 13.476], [0.953, 11.026, 13.764], [0.9, 10.41, 2.977], [3.922, 4.337, 13.081], [2.107, 10.423, 7.133], [1.805, 13.987, 9.258], [4.293, 12.348, 11.572], [0.105, 7.549, 9.389], [6.741, 7.756, 6.294], [7.574, 9.265, 9.642], [13.07, 4.031, 1.265], [13.638, 13.794, 4.477], [13.306, 4.546, 7.09]], "Se": [[8.403, 8.131, 11.932], [7.091, 11.686, 13.37], [13.565, 9.644, 1.128], [5.304, 6.438, 10.438], [10.423, 6.598, 1.693], [13.016, 9.191, 8.083], [10.492, 8.774, 5.403], [10.798, 12.166, 12.722], [4.971, 3.705, 6.127], [2.174, 8.359, 3.292], [13.248, 2.23, 4.074], [4.031, 1.988, 13.482], [6.242, 3.184, 10.018], [9.49, 13.644, 2.576], [9.854, 4.884, 12.468], [13.945, 8.31, 11.639], [3.348, 9.219, 8.774], [13.043, 5.428, 9.336], [13.405, 10.518, 4.815], [0.854, 12.389, 7.736], [1.507, 3.824, 6.508], [13.581, 1.983, 0.144], [3.666, 11.11, 5.489], [2.048, 13.48, 11.522], [0.156, 1.733, 9.422], [3.17, 10.198, 0.111], [7.731, 6.604, 4.422], [4.803, 11.775, 9.205], [7.812, 7.072, 8.279], [3.581, 1.321, 8.46], [9.848, 12.48, 5.971], [10.111, 9.645, 0.708], [2.414, 4.365, 11.27], [5.939, 3.902, 2.119], [9.816, 10.185, 9.096], [13.048, 12.957, 2.215], [2.462, 1.864, 2.973]]}}, "structure_relaxed_by_dft": {"cubic_cell_side_angstrom": 14.01, "positions_angstrom": {"As": [[5.893, 13.953, 2.125], [10.774, 8.693, 12.41], [12.565, 6.111, 5.314], [5.98, 5.609, 12.616], [7.262, 13.837, 8.521], [0.435, 8.85, 6.152], [8.253, 1.614, 7.134], [10.851, 14.007, 9.546], [2.32, 6.973, 8.707], [10.665, 4.262, 1.942], [13.572, 5.415, 13.291], [5.557, 10.086, 2.579], [9.047, 5.325, 5.998], [2.582, 12.268, 2.587], [11.501, 2.969, 7.403], [11.456, 1.578, 13.198], [7.972, 1.209, 1.669], [6.551, 8.082, 1.437], [1.027, 6.716, 0.974], [12.633, 0.853, 7.965], [11.171, 2.218, 5.047], [5.05, 13.398, 7.52], [3.41, 5.979, 1.002], [6.866, 10.167, 6.268], [4.291, 7.285, 6.011], [8.154, 0.891, 12.044], [4.85, 7.575, 13.695], [4.266, 5.336, 4.476], [9.687, 1.975, 10.395], [6.201, 0.878, 10.508], [8.741, 12.454, 11.562], [10.767, 6.953, 6.905], [2.905, 6.692, 11.103], [1.72, 5.511, 4.794], [1.233, 4.637, 2.353], [3.3, 9.906, 11.74], [1.057, 13.328, 0.941], [2.265, 13.873, 4.442], [8.353, 3.428, 8.808], [11.464, 3.354, 11.483], [7.663, 10.254, 3.922], [0.956, 10.668, 11.335], [7.846, 3.042, 3.309], [10.846, 4.554, 4.404], [12.265, 13.813, 11.607], [5.872, 13.88, 4.584]], "Ge": [[4.044, 9.049, 4.292], [6.617, 2.175, 5.297], [8.071, 12.674, 4.325], [7.893, 9.477, 13.863], [9.241, 10.257, 6.827], [4.516, 1.931, 1.871], [11.361, 6.486, 13.466], [1.02, 11.112, 13.783], [0.747, 10.618, 2.972], [3.866, 4.354, 13.175], [2.127, 10.377, 7.141], [1.885, 13.966, 9.195], [4.349, 12.288, 11.626], [0.068, 7.59, 9.43], [6.683, 7.707, 6.246], [7.5, 9.094, 9.61], [13.092, 4.039, 1.272], [13.661, 13.874, 4.576], [13.348, 4.557, 7.077]], "Se": [[8.365, 8.034, 11.917], [7.093, 11.648, 13.25], [13.58, 9.708, 1.048], [5.248, 6.429, 10.483], [10.447, 6.637, 1.674], [13.018, 9.23, 8.105], [10.482, 8.78, 5.418], [10.847, 12.234, 12.758], [5.077, 3.817, 6.211], [1.973, 8.449, 3.34], [13.293, 2.289, 4.014], [3.894, 2.007, 13.586], [6.299, 3.205, 9.999], [9.459, 13.626, 2.622], [9.852, 4.815, 12.515], [13.986, 8.368, 11.693], [3.343, 9.191, 8.838], [13.044, 5.431, 9.326], [13.421, 10.672, 4.936], [0.87, 12.39, 7.702], [1.529, 3.809, 6.47], [13.621, 1.975, 0.105], [3.677, 11.106, 5.479], [2.162, 13.557, 11.472], [0.256, 1.75, 9.459], [3.288, 10.439, 0.135], [7.798, 6.603, 4.417], [4.835, 11.74, 9.202], [7.7, 6.864, 8.212], [3.622, 1.224, 8.2], [9.775, 12.469, 6.028], [10.174, 9.639, 0.57], [2.394, 4.318, 11.316], [5.972, 3.875, 2.092], [9.755, 10.021, 9.113], [13.132, 12.922, 2.317], [2.474, 1.911, 3.129]]}}, "run_times": ["melt and quench on a learned NEP in LAMMPS, and an anneal on PET-MAD-S 1.6, 6 runs (98 to 102 atoms): 899 to 1,220 s each on 4 vCPUs (AMD EPYC, Intel Xeon).", "r²SCAN+rVV10 relaxation in VASP, 6 runs (98 to 102 atoms): 329 to 1,824 s each on 16 vCPUs (AMD EPYC, Intel Xeon).", "r²SCAN response to a field in VASP, 4 runs (98 to 102 atoms): 1,366 to 2,480 s each on 16 vCPUs (AMD EPYC, Intel Xeon).", "r²SCAN+rVV10 force constants in VASP, 4 runs (98 to 102 atoms): 426 to 891 s each on 16 vCPUs (AMD EPYC, Intel Xeon).", "r²SCAN+rVV10 elastic constants in VASP, 6 runs (98 to 102 atoms): 579 to 1,179 s each on 16 vCPUs (AMD EPYC, Intel Xeon).", "HSE06 levels in VASP, 4 runs (98 to 102 atoms): 172 to 239 s each on 16 vCPUs (AMD EPYC).", "r²SCAN optical spectrum in VASP, 4 runs (98 to 102 atoms): 527 to 850 s each on 16 vCPUs (AMD EPYC, Intel Xeon)."]}